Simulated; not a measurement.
{"formula": "Ca2ZnWO6", "space_group": "C2/m", "property": "electronic permittivity and Born charges", "method": {"name": "HSE06 perturbation theory, with the ions held, on the structure from r²SCAN", "program": "dft", "known_error": "In our tests of HSE06 on 19 crystals without moments, the electronic permittivity was typically 2% from the measured one, and at worst 35% too low."}, "notes": ["The indices and the reflectance, at normal incidence, hold well below the gap and above the vibrations, and the polarisability is by Clausius and Mossotti's relation. A single permittivity is a mean over directions, and the single index and the reflectance follow from the mean electronic permittivity. The principal indices are listed lowest first, and the birefringence is their spread.", "Tensors have x along a and y in the plane of a and b, and a Born tensor is that of the atom at its site's listed position, with a row for each direction of the field. An element's sites are numbered in the structure's order.", "The structure's stability wasn't tested in HSE06.", "The values leave out spin–orbit coupling.", "The remaining notes are on the crystal's structure and ground state.", "In a wide-gap oxide of Ti, V, Nb, Ta, Mo or W, the gap in r²SCAN is typically 0 to 15% below the measured edge of absorption, by our tests.", "With spin–orbit coupling a gap in r²SCAN is usually too narrow, so it needn't be nearer the real one than the gap without."], "values": {"electronic_permittivity": 4.18, "refractive_index": 2.04, "principal_refractive_indices": [2.035, 2.045, 2.052], "birefringence": 0.018, "reflectance_below_the_gap": 0.118, "electronic_polarisability_Å3_per_formula_unit": 14.4, "electronic_permittivity_tensor": [[4.21, 0, 0.01], [0, 4.14, 0], [0.01, 0, 4.18]], "born_charges_e": [{"site": "Ca", "mean": 2.48, "tensor": [[2.48, 0, 0.06], [0, 2.47, 0], [-0.24, 0, 2.49]]}, {"site": "Zn", "mean": 2.98, "tensor": [[2.93, 0, -0.4], [0, 2.97, 0], [0.45, 0, 3.05]]}, {"site": "W", "mean": 7.35, "tensor": [[7.63, 0, 0.16], [0, 7.18, 0], [-0.11, 0, 7.24]]}, {"site": "O1", "mean": -2.56, "tensor": [[-2.72, 0, -1.17], [0, -1.62, 0], [-1.12, 0, -3.33]]}, {"site": "O2", "mean": -2.54, "tensor": [[-2.52, 0.89, 0.62], [1.02, -2.96, -0.69], [0.6, -0.69, -2.15]]}]}, "structure": {"cell": {"a": 9.498, "b": 5.493, "c": 5.497, "beta": 125.02}, "sites": [["Ca", "4i", 0.2499, 0, 0.7313], ["Zn", "2a", 0, 0, 0], ["W", "2d", 0, 0.5, 0.5], ["O", "4i", 0.2648, 0, 0.1642], ["O", "8j", 0.0551, 0.2567, 0.3168]], "relaxed_in": "r²SCAN", "starting_structure": "a calculated one from the Alexandria database"}, "ground_state": {"method": "r²SCAN", "program": "dft", "energy_above_hull_meV_per_atom": 40, "magnetic_order": "none"}, "run_times": {"this_property": ["HSE06 single point (10 atoms, 24 k-points): 8 s on 16 vCPUs (Intel Xeon).", "HSE06 DFPT permittivity and Born charges with their ground state (10 atoms, 24 k-points, further k-points of its own for the field's response): 62 s on 16 vCPUs (Intel Xeon).", "Together these used 19 vCPU-minutes."]}}